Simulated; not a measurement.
{"formula": "SrNi2F8", "space_group": "C2", "property": "band gap", "method": {"name": "HSE06, without phonons or spin–orbit coupling", "program": "dft", "known_error": "In our tests on 44 magnetic insulators of 3d metals, HSE06 missed the measured gap, mostly an edge of absorption, by 0.7 eV on average, and was usually too wide."}, "notes": ["The least direct gap is taken within one spin.", "Excitations within a partly filled d shell can absorb light far below this gap.", "Coordinates of k are in the reciprocal axes of the conventional cell.", "The remaining notes are on the crystal's structure and ground state.", "r²SCAN+U can choose the wrong magnetic order, or give one to a crystal that really has none."], "caution": "The crystal's structure or ground state is in some doubt; see the notes after the results.", "structure": {"cell": {"a": 11.849, "b": 4.778, "c": 5.237, "beta": 108.34}, "sites": [["Sr", "2a", 0, 0, 0], ["Ni", "4c", 0.2487, 0.0793, 0.7465], ["F", "4c", 0.1036, 0.4534, 0.1966], ["F", "4c", 0.1036, 0.2079, 0.699], ["F", "4c", 0.1931, 0.7608, 0.9262], ["F", "4c", 0.1936, 0.9133, 0.4111]], "relaxed_in": "r²SCAN+U (U = 2.4 eV on Ni)", "starting_structure": "a calculated one from the Open Quantum Materials Database"}, "values": {"band_gap_eV": 2.86, "gap_type": "indirect", "valence_top_at": "zone-boundary point k = (1, 0, 0)", "conduction_bottom_at": "Γ", "least_direct_gap_eV": 2.93, "least_direct_gap_at": "Γ", "sizes_of_the_largest_moments_within_atomic_spheres_μB": {"Ni": 0.9}}, "ground_state": {"method": "r²SCAN+U", "program": "dft", "energy_above_hull_meV_per_atom": 38, "band_gap_eV": 1.16, "magnetic_order": "ferromagnetic", "kind_of_order_is_decided_in_this_method": false}, "notes_on_the_results": {"notes": ["Both edges belong to the majority spin.", "The remaining notes are on the crystal's structure and ground state.", "The magnetic order is undecided, since the lowest states are too close to rank with confidence.", "The gap depends on the order: in r²SCAN+U and on the same k-points, another state, with opposed spins and no net moment, has a gap that is 0.15 eV wider."]}, "run_times": {"this_property": ["HSE06 single point with band energies (11 atoms, 48 k-points, bands at 3 k-points, spin-polarised): 50 s on 16 vCPUs (AMD EPYC)."]}}